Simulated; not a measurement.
{"formula": "La3RhIn2Al3", "space_group": "P-62m", "property": "orbital make-up of the electronic states", "method": {"name": "r²SCAN, with Löwdin's projections of the states", "program": "our DFT code", "known_error": "In our tests on 61 crystals, our DFT code and VASP agreed within 0.05 eV on a centre and 1 point on a share nine times in ten, but another choice of orbitals often changes a share by 10 to 60% of itself, and typically moves a centre by 0.1 eV, or by 0.3 for an early metal's d and 0.7 for a metal's p."}, "notes": ["Our DFT code projects the states on free atoms' orbitals, made orthogonal by Löwdin's method, and our own script averages over energy, so counts and shares are approximate.", "A shell's centre is the mean energy of the middle 80% of its filled states, over all its element's atoms, and its marks are the means around their 10% and 90% points. Its count includes its share of the bonds, so a formally empty shell has one too.", "Energies are from the Fermi level, and states are counted down to −12 eV, or −17 for La 5d, In 5s, In 5p and Al 3p. A shell may have gaps between its marks, so its centre is a mean and needn't be a level. Weight in a distant band can pull a mark far out, and the centre too.", "Densities of states are of both spins, and are converged to about 5%, except beside narrow peaks and in dips. Those at the Fermi level are averaged over about 0.1 eV, so beside a steep edge they take in its tail.", "The rest of the states lies in shells that aren't named, such as most elements' outer s, or in no orbital, as between the atoms. Most metals' empty p shells aren't projected on, so their neighbours' counts and shares take in part of that weight.", "The d shell of La is wide enough to take in part of the neighbours' states, so its weight in the filled states and at the Fermi level can be too high.", "The f shell of La is empty in the free atom, so its count is mixed in from other states, and its weight in the filled states and at the Fermi level depends much on the projection.", "These states are calculated without spin–orbit coupling, which would split In 5p."], "values": {"filled_shells": {"La 5d": {"electrons_per_atom": 2.2, "centre_eV": -1.92, "lower_mark_eV": -5.5, "upper_mark_eV": -0.3}, "La 4f": {"electrons_per_atom": 0.1, "centre_eV": -1.54, "lower_mark_eV": -3.8, "upper_mark_eV": -0.3}, "Rh 4d": {"electrons_per_atom": 8.3, "centre_eV": -2.52, "lower_mark_eV": -3.7, "upper_mark_eV": -1.5}, "In 5s": {"electrons_per_atom": 1.1, "centre_eV": -5.47, "lower_mark_eV": -6.8, "upper_mark_eV": -2.7}, "In 5p": {"electrons_per_atom": 2.1, "centre_eV": -1.69, "lower_mark_eV": -5.1, "upper_mark_eV": -0.4}, "Al 3p": {"electrons_per_atom": 2.1, "centre_eV": -2.63, "lower_mark_eV": -6.3, "upper_mark_eV": -0.5}}, "states_at_the_fermi_level_per_eV_per_atom": 0.6, "mean_states_per_eV_per_atom_in_ranges_from_the_fermi_level": {"−1.5 to 0 eV": 0.69, "−0.3 to 0 eV": 0.56, "0 to 0.3 eV": 0.5, "0 to 1.5 eV": 0.5}, "shares_at_the_fermi_level_percent": {"La 5d": 37, "Al 3p": 27, "In 5p": 15, "Rh 4d": 7, "La 4f": 3, "the rest": 10}, "states_at_the_fermi_level_per_eV_per_atom_of_its_element": {"La 5d": 0.67, "La 4f": 0.059, "Rh 4d": 0.39, "In 5s": 0.012, "In 5p": 0.41, "Al 3p": 0.48}}, "structure": {"cell": {"a": 7.434, "c": 4.659}, "sites": [["La", "3f", 0.3903, 0, 0], ["Rh", "1a", 0, 0, 0], ["In", "2d", "1/3", "2/3", 0.5], ["Al", "3g", 0.7846, 0, 0.5]], "relaxed_in": "r²SCAN", "starting_structure": "a calculated one from the Alexandria database"}, "ground_state": {"method": "r²SCAN", "program": "our DFT code", "energy_above_hull_meV_per_atom": 76, "magnetic_order": "none"}, "notes_on_the_results": {"notes": ["Within 1.5 eV of the Fermi level the density of states, per eV and atom and averaged over about 0.1 eV, is highest (0.98) at −0.70 eV. Within 1.5 eV of the Fermi level it is lowest (0.37) at +0.45 eV."]}, "run_times": {"this_property": ["Our DFT code, r²SCAN single point with density of states (9 atoms, 288 k-points, 1,400-point k-mesh for the density of states): 24 s on 16 vCPUs (AMD EPYC)."]}}